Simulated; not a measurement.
{"formula": "Rb4Sm3BiS8", "space_group": "R-3m", "property": "refractive index and optical absorption", "method": {"name": "r²SCAN+rVV10 by independent particles, moved to HSE06's gap, without excitons, local fields, phonons or spin–orbit coupling", "program": "our DFT code", "known_error": "We have no test with 4f electrons held in the core, and in our tests on 54 other crystals with direct gaps over 1.2 eV, it missed the refractive index measured below the gap by 3% on average."}, "notes": ["The onsets share the error of HSE06's gap. In our tests on 56 compounds of Tl, Pb or Bi, HSE06 without spin–orbit coupling missed the measured gap by 0.5 eV on average, and was usually too wide.", "The remaining notes are on the crystal's structure and ground state.", "Sm is calculated as trivalent, with its 4f electrons held in the core, so their moment and levels are left out. Its PAW file is pslibrary's, regenerated with an added f projector that was set by agreement with VASP.", "Sm's empty 4f level may really lie below the conduction band, and narrow the gap.", "Without spin–orbit coupling, the gap in r²SCAN+rVV10 of a compound of Pb, Bi or Po can be far wider than the real one, as it is in PbTe and Bi₂Te₃."], "structure": {"cell": {"a": 8.272, "c": 22.853}, "sites": [["Rb", "3a", 0, 0, 0], ["Rb", "9e", 0.5, 0, 0], ["Sm", "9d", 0.5, 0, 0.5], ["Bi", "3b", 0, 0, 0.5], ["S", "6c", 0, 0, 0.2325], ["S", "18h", 0.1655, 0.8345, 0.1003]], "relaxed_in": "r²SCAN+rVV10", "starting_structure": "a calculated one from the Alexandria database"}, "values": {"refractive_index_at_long_wavelengths": 2.27, "electronic_permittivity": 5.16, "refractive_index_at_589_nm": 2.4, "refractive_index_at_589_nm_by_polarisation": {"across c": 2.46, "along c": 2.28}, "birefringence_at_long_wavelengths": 0.137, "birefringence_at_589_nm": 0.178, "abbe_number": 13, "onset_of_direct_absorption_at_1_per_μm_eV": 3.53, "onset_above_band_gap_eV": 0.43, "onset_of_direct_absorption_at_10_per_μm_eV": 3.95, "direct_absorption_at_589_nm_per_μm": 0, "efficiency_of_an_ideal_solar_cell_0.5_μm_thick_by_direct_absorption_percent": 1.0}, "ground_state": {"method": "r²SCAN+rVV10", "program": "our DFT code", "energy_above_hull_meV_per_atom": 0, "magnetic_order_without_4f_moments": "none"}, "notes_on_the_results": {"notes": ["Every transition is moved up by 0.62 eV, which makes the least direct gap 3.45 eV, as in HSE06. The band gap in HSE06 is 3.10 eV, and without phonons nothing is absorbed between the two. The calculated cell is nearly 4 copies of a smaller one, whose bands it folds together, so the least direct gap here may be an indirect gap of that smaller cell.", "The transition across r²SCAN+rVV10's least direct gap, at Γ in this cell's folded zone, is weak: its Kane energy 2|p|²/m is 0.56 eV, as a mean over polarisations (0.80 across c and 0.08 along c). Several states lie at each end, and the Kane energy is summed over those at one end. The first transition at that point whose mean Kane energy is 1 eV or more lies 0.47 eV higher.", "Some polarisation reaches 1 per μm at 3.49 eV, and at 3.81 eV all of them do, a spread of 0.32 eV. By axis, it is first reached at 3.49 eV across c and 3.81 eV along c.", "Up to 10 eV, the mean ε₂, smoothed by 0.1 eV, has peaks of 8.2 at 5.0 eV and 6.9 at 7.0 eV.", "Sunlight (AM1.5G) offers 1.4 mA/cm² above the band gap of 3.10 eV, of which a film 500 nm thick on a mirror, with no reflection at its front, absorbs 0.4 by direct transitions. With only the radiative loss of a perfect absorber with that gap, a film's efficiency would be 1.0%.", "With Bi, spin–orbit coupling could lower the edge by anything from almost nothing to about 1.2 eV, and no value from this spectrum is corrected for that. If p, d or f levels of Bi form a band edge, spin–orbit coupling mixes them, which can brighten a weak or forbidden transition, though not one that parity forbids, and can shrink the spread between polarisations. The 4f electrons of Sm are held in the core, so every transition from or to them is missing, and the real crystal can absorb light below these onsets."]}, "run_times": {"this_property": ["Our DFT code, HSE06 single point with band energies (16 atoms, 25 k-points, bands at 4 k-points): 3.0 min on 16 vCPUs (Intel Xeon).", "Our DFT code, r²SCAN+rVV10 single point with independent-particle optics (16 atoms, 50 k-points, 162 bands, k·p interpolation between the k-points): 2.5 min on 4 vCPUs (Intel Xeon).", "Our DFT code, r²SCAN+rVV10 single point with independent-particle optics (16 atoms, 50 k-points, 1 k-point for the optics, 50 empty bands): 58 s on 4 vCPUs (Intel Xeon).", "Together these used 62 vCPU-minutes."]}}